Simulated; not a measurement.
{"formula": "K3CeCu2Cl9", "space_group": "C2/m", "property": "Bader charges", "method": {"name": "r²SCAN+rVV10, with Bader's analysis of the density", "program": "our DFT code", "known_error": "In our tests on over 100 crystals, our DFT code's and VASP's mean charges of an element differed by 0.01 e in the median, and by about 0.3 e at most, in perchlorates, where our DFT code's match a calculation with all the electrons."}, "notes": ["Sites are numbered by element in the order of the structure's list, and are given only where an element's atoms differ by 0.05 e or more.", "A Bader charge is not an oxidation state: in a salt it's usually smaller, and in an alloy it also counts how the atoms share the space.", "Our own script averages the atoms' charges, and gives any maximum of the density on a bond between two like atoms of a non-metal or metalloid to those atoms.", "The remaining notes are on the crystal's structure and ground state.", "r²SCAN leaves the 4f electron of trivalent Ce at the Fermi level, which can make an insulator a metal. A partly filled 4f shell has several states in r²SCAN, and a calculation can end in one that is up to 0.1 eV per atom above the lowest. r²SCAN binds monovalent Cu in halides too weakly against divalent Cu and the metal, by 0.3 to 0.5 eV for each Cu atom in our tests against measurement. So it makes the real CuCl, CuBr and CuI unstable, and halides with less Cu too stable.", "Without a U, r²SCAN+rVV10 can turn an insulating oxide or halide with moments into a metal.", "r²SCAN+rVV10 can give a metal moments that are too large, or that the real one lacks, and can choose the wrong order."], "caution": "Some of these results are doubtful; see the notes after them.", "values": {"mean_charges_e": null}, "structure": {"cell": {"a": 12.62, "b": 6.922, "c": 8.951, "beta": 92.74}, "sites": [["K", "2a", 0, 0, 0], ["K", "4i", 0.3298, 0, 0.7207], ["Ce", "2c", 0, 0, 0.5], ["Cu", "4i", 0.3347, 0, 0.1407], ["Cl", "2b", 0, 0.5, 0], ["Cl", "4e", 0.25, 0.25, 0], ["Cl", "4i", 0.1483, 0, 0.2976], ["Cl", "8j", 0.1074, 0.2644, 0.6675]], "relaxed_in": "r²SCAN+rVV10", "starting_structure": "a calculated one from the Alexandria database"}, "ground_state": {"method": "r²SCAN+rVV10", "program": "our DFT code", "energy_above_hull_meV_per_atom": 66, "magnetic_order": "ferromagnetic"}, "notes_on_the_results": {"notes": ["A run for this analysis departs from the ground state's: a moment differs by 1.60 μB. So one of the two isn't converged, or they are in different states. For that reason its figures, which follow, don't count as the crystal's values.", "Bader charges, in e, as each element's mean: K +0.89, Ce +2.07, Cu +0.86 and Cl −0.72.", "Where an element's atoms differ, their charges by site are: Cl1 −0.75, Cl2 −0.68, Cl3 −0.74 and Cl4 −0.72.", "The atoms' regions have mean volumes, in Å³, of: K 23.0, Ce 18.7, Cu 11.4 and Cl 31.1.", "The remaining notes are on the crystal's structure and ground state.", "The crystal's relaxation began in space group P-3m1 with 15 atoms in the primitive cell, and didn't keep that symmetry.", "The ground state's Fermi level lies about 0.4 eV below a gap of about 0.6 eV, with 1 hole between them for every 15 atoms."]}, "run_times": {"this_property": ["Our DFT code, r²SCAN+rVV10 single point with Bader charges (30 atoms, 144 k-points, spin-polarised): 18 min on 32 vCPUs (Intel Xeon)."]}}